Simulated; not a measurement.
{"formula": "LaAu2Ge2", "space_group": "P4/nmm", "property": "relaxed structure and formation energy", "method": {"name": "r²SCAN", "program": "our DFT code", "known_error": "On alloys and other crystals with few anions or none in our tests, it missed measured formation enthalpies by 0.05 eV per atom and volumes by 1.5% on average. Its competing phases and elements may have used any of our builds. Put on one zero, their energies agreed within 0.13 meV per atom in nine of ten, but about one magnetic run in fifty ended in another state."}, "notes": ["The values with spin–orbit coupling rest on a further run, with no atom moved. All the others leave it out. In our tests on six compounds, our DFT code and VASP differed by 0.01 eV per atom on average in the coupling's effect on the formation energy.", "The hull is built from a list of measured and predicted phases of these elements, in the same method. Most of those were relaxed by a learned potential and then loosely by DFT, which in a few left the potential's cell as it was.", "In our tests the cohesive energies of 22 transition metals missed by 0.4 eV per atom on average, and a compound carries its elements' errors in proportion.", "The states at the Fermi level are averaged over about 0.1 eV.", "A label such as Au1 counts that element's sites, in the structure's order.", "The formation energy is relative to double hcp La, fcc Au and diamond Ge."], "values": {"formation_energy_eV_per_atom": -0.646, "energy_above_hull_meV_per_atom": 0, "cohesive_energy_eV_per_atom": 4.35, "band_gap_eV": 0.0, "states_at_fermi_level_per_eV_per_atom": 0.31, "unenhanced_sommerfeld_coefficient_mJ_per_K2_per_mol_of_atoms": 0.72, "density_g_per_cm3": 10.69, "volume_Å3_per_atom": 21.07, "magnetic_order": "none", "formation_energy_with_spin_orbit_eV_per_atom": -0.668, "band_gap_with_spin_orbit_eV": 0.0, "states_at_fermi_level_with_spin_orbit_per_eV_per_atom": 0.32, "dimensions_of_bonding": 3, "is_polar": false, "nearest_neighbours_Å": {"Au–Ge": 2.51, "La–Ge": 3.41}, "neighbours": {"La": "8 Ge (4 at 3.41 and 4 at 3.45 Å) and 8 Au (4 at 3.43 and 4 at 3.44 Å) [1 more Ge at 3.95 Å]", "Au1": "4 Ge at 2.64 Å, 4 Au at 3.19 Å and 4 La at 3.43 Å", "Au2": "5 Ge (1 at 2.51 and 4 at 2.60 Å) and 4 La at 3.44 Å", "Ge1": "4 Au at 2.60 Å, 4 Ge at 3.19 Å and 4 La at 3.45 Å", "Ge2": "5 Au (1 at 2.51 and 4 at 2.64 Å) and 4 La at 3.41 Å [1 more La at 3.95 Å]"}, "lowest_mixture_of_other_formulas": [{"formula": "La2Au5Ge3", "space_group": "Ibam", "share_of_atoms": 0.571, "formation_energy_eV_per_atom": -0.643, "structure_is_from": "Alexandria"}, {"formula": "La3Au4Ge4", "space_group": "C2/m", "share_of_atoms": 0.314, "formation_energy_eV_per_atom": -0.829, "structure_is_from": "Alexandria"}, {"formula": "Ge", "share_of_atoms": 0.114}], "energy_above_that_mixture_meV_per_atom": -18}, "structure": {"origin_choice": 2, "cell": {"a": 4.506, "c": 10.374}, "sites": [["La", "2c", 0.25, 0.25, 0.2488], ["Au", "2a", 0.75, 0.25, 0], ["Au", "2c", 0.25, 0.25, 0.6257], ["Ge", "2b", 0.75, 0.25, 0.5], ["Ge", "2c", 0.25, 0.25, 0.8678]], "relaxed_in": "r²SCAN", "before_relaxation": {"source": "a calculated one from the Open Quantum Materials Database", "space_group": "P2_1/m", "cell": {"a": 4.488, "b": 4.557, "c": 10.538, "beta": 90.95}, "sites": [["La", "2e", 0.2385, 0.25, 0.2543], ["Au", "2e", 0.2942, 0.25, 0.8703], ["Au", "2e", 0.7317, 0.25, 0.4973], ["Ge", "2e", 0.2355, 0.25, 0.6311], ["Ge", "2e", 0.7844, 0.25, 0.0055]]}}, "notes_on_the_results": {"notes": ["DFT reaches this structure both by itself and after a learned potential has taken the relaxation's first steps. No distortion of lower symmetry was looked for, except any that an order of spins or orbitals brings, so the crystal may be unstable against one.", "The crystal's relaxation began in space group P2_1/m with 10 atoms in the primitive cell, and ended within 0.03 Å of the higher symmetry of space group P4/nmm.", "Another structure of this formula, one built by analogy with a form of NdAu₂Ge₂, in space group I4/mmm, lies 3 meV per atom above the crystal, which counts as a tie, and has nearly the same volume.", "No lower state came from starting with parallel or opposed spins."]}, "run_times": {"relaxation_and_ground_state": ["The learned potential PET-MAD, first guess at the structure, which DFT may not use (10 atoms): 11 s on 4 vCPUs (Intel Xeon).", "Our DFT code, r²SCAN single point, 3 runs (10 atoms): from 12 s (144 k-points, light settings) to 17 s (50 k-points, spin-polarised) on 4 vCPUs (AMD EPYC), summing to 45 s.", "Our DFT code, r²SCAN single point, 8 runs (spin-polarised, light settings): from 8 s (10 atoms, 144 k-points) to 25 s (20 atoms, 72 k-points) on 16 vCPUs, summing to 1.9 min.", "Our DFT code, r²SCAN relaxation, 4 runs (10 atoms): from 13 s (72 k-points, 7 steps) to 23 s (432 k-points, 5 steps) on 16 vCPUs, summing to 73 s.", "Our DFT code, r²SCAN single point with band energies (10 atoms, 210 k-points, bands at 303 k-points): 21 s on 16 vCPUs (AMD EPYC).", "Our DFT code, r²SCAN single point with density of states (10 atoms, 96 k-points, 768-point k-mesh for the density of states): 14 s on 16 vCPUs (Intel Xeon).", "Our DFT code, r²SCAN+SOC single point with density of states (10 atoms, 96 k-points, 768-point k-mesh for the density of states): 40 s on 16 vCPUs (AMD EPYC).", "Together these used 74 vCPU-minutes."]}}